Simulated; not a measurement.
{"formula": "Sb3SeI7", "space_group": "P3m1", "property": "electric field gradients and quadrupole couplings", "method": {"name": "r²SCAN+rVV10", "program": "dft", "known_error": "In our tests on 74 crystals, 83 quadrupole couplings of various elements lay typically 10% from the measured ones, and within 25% four times in five, though small ones can be far off."}, "notes": ["The gradients are for atoms at rest. Vzz is the tensor's principal value of largest size. A coupling is the size of eQVzz/h, for the isotope's tabulated quadrupole moment Q (Stone, IAEA, INDC(NDS)-0833, 2021). A site's number counts its element's sites in the structure's order.", "Spin–orbit coupling is left out, which can move the gradients at and beside Sb and I. In our tests it moved some heavy elements' by next to nothing, and Bi's in Bi₂Se₃ by over half.", "The remaining notes are on the crystal's structure and ground state.", "The gap of a halide in r²SCAN+rVV10 is typically 25 to 35% too narrow, by our tests.", "With spin–orbit coupling a gap in r²SCAN+rVV10 is usually too narrow, so it needn't be nearer the real one than the gap without."], "values": {"sites": {"Sb": {"Vzz_1e21_V_per_m2": -5.61, "asymmetry": 0.11, "isotope": "121Sb", "quadrupole_coupling_size_MHz": 73.6, "highest_NQR_line_MHz": 22.0}, "Se": {"Vzz_1e21_V_per_m2": -5.24, "asymmetry": 0.0}, "I1": {"Vzz_1e21_V_per_m2": 4.04, "asymmetry": 0.0, "Vzz_axis": "along c", "isotope": "127I", "quadrupole_coupling_size_MHz": 67.2, "highest_NQR_line_MHz": 20.2}, "I2": {"Vzz_1e21_V_per_m2": -45.0, "asymmetry": 0.19, "Vzz_axis": "at 90° to its shortest bond (to Sb)", "isotope": "127I", "quadrupole_coupling_size_MHz": 749, "highest_NQR_line_MHz": 223}, "I3": {"Vzz_1e21_V_per_m2": -46.0, "asymmetry": 0.36, "Vzz_axis": "at 89° to its shortest bond (to Sb)", "isotope": "127I", "quadrupole_coupling_size_MHz": 765, "highest_NQR_line_MHz": 224}}}, "structure": {"cell": {"a": 8.45, "c": 6.867}, "sites": [["Sb", "3d", 0.1591, 0.8409, 0], ["Se", "1a", 0, 0, 0.2183], ["I", "1b", "1/3", "2/3", 0.7219], ["I", "3d", 0.5041, 0.4959, 0.2512], ["I", "3d", 0.8332, 0.1668, 0.7293]], "relaxed_in": "r²SCAN+rVV10", "starting_structure": "a calculated one from the Alexandria database"}, "ground_state": {"method": "r²SCAN+rVV10", "program": "dft", "energy_above_hull_meV_per_atom": 16, "magnetic_order": "none"}, "notes_on_the_results": {"notes": ["By Löwdin's projections, I1's p orbital along the axis of Vzz holds 1.72 electrons, and the two across it 1.74 each on average; I2's p orbital along the axis of Vzz holds 1.95 electrons, and the two across it 1.64 each on average; I3's p orbital along the axis of Vzz holds 1.95 electrons, and the two across it 1.62 each on average. These counts move charge from anions to cations, so they compare only between sites with like neighbours, and to about 0.03 electron. In our tests such counts followed large changes of a gradient, but not always those of about 10%."]}, "run_times": {"this_property": ["r²SCAN+rVV10 single point with electric field gradients (11 atoms, 150 k-points): 54 s on 4 vCPUs (Intel Xeon).", "r²SCAN+rVV10 single point (11 atoms, 150 k-points): 61 s on 4 vCPUs (Intel Xeon).", "Together these used 7.7 vCPU-minutes."]}}